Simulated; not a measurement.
{"formula": "BaCu2BiSb", "space_group": "P4/nmm", "property": "Bader charges", "method": {"name": "r²SCAN+rVV10, with Bader's analysis of the density", "program": "our DFT code", "known_error": "In our tests on over 100 crystals, our DFT code's and VASP's mean charges of an element differed by 0.01 e in the median, and by about 0.3 e at most, in perchlorates, where our DFT code's match a calculation with all the electrons."}, "notes": ["Sites are numbered by element in the order of the structure's list, and are given only where an element's atoms differ by 0.05 e or more.", "A Bader charge is not an oxidation state: in a salt it's usually smaller, and in an alloy it also counts how the atoms share the space.", "Our own script averages the atoms' charges, and gives any maximum of the density on a bond between two like atoms of a non-metal or metalloid to those atoms.", "Electrons between the atoms, as in an electride, count as an atom's unless the density has a maximum there.", "The values leave out spin–orbit coupling."], "values": {"mean_charges_e": {"Ba": 1.26, "Cu": -0.12, "Bi": -0.31, "Sb": -0.72}, "charges_of_unlike_sites_e": {"Cu1": -0.06, "Cu2": -0.18}, "mean_basin_volumes_Å3": {"Ba": 26.3, "Cu": 17.0, "Bi": 30.2, "Sb": 30.4}}, "structure": {"origin_choice": 2, "cell": {"a": 4.722, "c": 10.839}, "sites": [["Ba", "2c", 0.25, 0.25, 0.2316], ["Cu", "2a", 0.75, 0.25, 0], ["Cu", "2c", 0.25, 0.25, 0.6391], ["Bi", "2b", 0.75, 0.25, 0.5], ["Sb", "2c", 0.25, 0.25, 0.8776]], "relaxed_in": "r²SCAN+rVV10", "starting_structure": "a calculated one from the Open Quantum Materials Database"}, "ground_state": {"method": "r²SCAN+rVV10", "program": "our DFT code", "energy_above_hull_meV_per_atom": 23, "magnetic_order": "none"}, "notes_on_the_results": {"notes": ["The remaining notes are on the crystal's structure and ground state.", "The crystal's relaxation began in space group P2_1/m with 10 atoms in the primitive cell, and ended within 0.03 Å of the higher symmetry of space group P4/nmm."]}, "run_times": {"this_property": ["Our DFT code, r²SCAN+rVV10 single point with Bader charges (10 atoms, 384 k-points): 22 s on 16 vCPUs (AMD EPYC)."]}}